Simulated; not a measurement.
{"formula": "Zn2InO2(PO4)", "space_group": "C2/c", "property": "Bader charges", "method": {"name": "r²SCAN, with Bader's analysis of the density", "program": "our DFT code", "known_error": "In our tests on over 100 crystals, our DFT code's and VASP's mean charges of an element differed by 0.01 e in the median, and by about 0.3 e at most, in perchlorates, where our DFT code's match a calculation with all the electrons."}, "notes": ["Sites are numbered by element in the order of the structure's list, and are given only where an element's atoms differ by 0.05 e or more.", "A Bader charge is not an oxidation state: in a salt it's usually smaller, and in an alloy it also counts how the atoms share the space.", "Our own script averages the atoms' charges, and gives any maximum of the density on a bond between two like atoms of a non-metal or metalloid to those atoms.", "The remaining notes are on the crystal's structure and ground state.", "The gap in r²SCAN is typically 20 to 30% too narrow, by our tests."], "structure": {"cell": {"a": 11.473, "b": 6.41, "c": 6.545, "beta": 105.05}, "sites": [["Zn", "8f", 0.2326, 0.0837, 0.1397], ["In", "4e", 0, 0.8083, 0.25], ["P", "4e", 0, 0.3308, 0.25], ["O", "8f", 0.039, 0.1817, 0.0942], ["O", "8f", 0.1018, 0.4732, 0.3688], ["O", "8f", 0.1861, 0.1319, 0.8147]], "relaxed_in": "r²SCAN", "starting_structure": "a calculated one from the Alexandria database"}, "values": {"mean_charges_e": {"Zn": 1.37, "In": 2.02, "P": 3.88, "O": -1.44}, "charges_of_unlike_sites_e": {"O1": -1.52, "O2": -1.54, "O3": -1.26}, "mean_basin_volumes_Å3": {"Zn": 10.5, "In": 11.7, "P": 2.7, "O": 13.4}}, "ground_state": {"method": "r²SCAN", "program": "our DFT code", "energy_above_hull_meV_per_atom": 36, "magnetic_order": "none"}, "run_times": {"this_property": ["Our DFT code, r²SCAN single point with Bader charges (20 atoms, 180 k-points): 17 s on 16 vCPUs (AMD EPYC)."]}}